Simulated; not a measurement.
{"formula": "TaRu5", "space_group": "Cmmm", "property": "optical response and colour of a metal", "method": {"name": "r²SCAN", "program": "dft", "known_error": "In our tests on 21 metals, its reflectance near 633 nm missed the measured one by 4 percentage points in the median, but by 19 to 28 in copper, TiN and AuAl₂, and in an earlier test by 38 in VN."}, "notes": ["The spectrum is that of independent particles, without local fields or spin–orbit coupling. The free electrons' damping isn't calculated, but taken as 0.1 eV. The transitions between bands are smeared by 0.1 eV, and their lifetimes, which would smooth peaks and dips, are left out.", "A reflectance is a flat surface's at normal incidence, and the colour is that of its mirror reflection in daylight. They and ε are means over polarisations. The film is free-standing and has that mean ε, and the sunlight is AM1.5G. The sphere is far smaller than the wavelength, and a value for a range is a mean over photon energy. The dip is the lowest clear local minimum from 390 to 750 nm, and its place is only rough.", "The lowest plasmon is taken as the first energy at which ε₁ rises through zero with an ε₂ under 2, or under 5 if that zero is sharp. The strongest peak of energy loss can lie far higher. Over 8 eV ε₁ often grazes zero, so the plasmon can be many eV wide, and another zero could have counted. Its energy hasn't been tested against measurement."], "caution": "The crystal's structure or ground state is in some doubt; see the notes after the results.", "values": {"unscreened_plasma_energy_of_free_electrons_eV": 5.89, "least_unscreened_plasma_energy_over_polarisations_eV": 5.03, "polarisation_of_plasmon_and_onset": "along a", "lowest_plasmon_eV": 10.36, "interband_onset_eV": null, "reflectance_percent": {"450 nm": 67, "550 nm": 65, "633 nm": 67, "650 nm": 67}, "permittivity_at_633_nm": {"ε1": -6.0, "ε2": 40}, "dip_in_reflectance": {"wavelength_nm": 530, "reflectance_percent": 65}, "interband_ε2": {"0.5 eV": 127, "0.75 eV": 99, "1 eV": 71, "1.25 eV": 50, "1.5 eV": 47, "2 eV": 39, "3 eV": 30, "5 eV": 11}, "plasmonic_quality_−ε1/ε2_at_633_nm": 0.15, "colour_CIELAB": {"L*": 85, "a*": 1, "b*": -1, "C*": 2}, "sunlight_absorbed_by_an_opaque_piece_percent": 29, "daylight_through_a_10_nm_film_percent": 10, "width_of_hyperbolic_range_eV": 0.0, "absorption_of_a_small_sphere_in_water_um2_per_um3": {"400 to 700 nm": 7.2, "700 to 1350 nm": 2.7}, "mean_interband_ε2_from_800_to_2500_nm": 75}, "structure": {"cell": {"a": 3.827, "b": 11.747, "c": 3.807}, "sites": [["Ta", "2a", 0, 0, 0], ["Ru", "2c", 0.5, 0, 0.5], ["Ru", "4i", 0, 0.3251, 0], ["Ru", "4j", 0, 0.173, 0.5]], "relaxed_in": "r²SCAN", "starting_structure": "a calculated one from the Alexandria database"}, "ground_state": {"method": "r²SCAN", "program": "dft", "energy_above_hull_meV_per_atom": 82, "magnetic_order": "none"}, "notes_on_the_results": {"notes": ["The free electrons' plasma energy is 5.89 eV (6.4 along a, 5.0 along b and 6.1 along c). The plasmon is given for light polarised along a, where the crystal conducts best. With the transitions between bands, the lowest plasmon lies at 10.36 eV, where that polarisation's ε₁ rises through zero and ε₂, with the free electrons' part, is 1.4.", "For light polarised along a, the ε₂ of the transitions between bands is already over 1 at 0.3 eV, the lowest energy that is looked at, so no onset is given. A clear window, in which it stays under 1 just above the plasmon, is looked for only where the plasmon lies under 5 eV.", "At 633 nm, depending on the polarisation, it reflects 68% along a, 68% along b and 64% along c, a contrast of 4 points.", "The absorption of a small sphere of it in water has no strong, clear peak between 0.5 and 5 eV, but rises to 34 μm² per μm³ by 5 eV. The sphere's plasmon needs ε₁ near −3.5 and a small ε₂.", "From 1.98 eV to 2.34 eV, ε₁ is negative for one polarisation and positive for another. But to count as hyperbolic it has to be larger in size than ε₂ in both, and no such range is 0.05 eV wide. Within that stretch it comes nearest at 2.16 eV, where ε is −6.9 + 36i along a, −8.8 + 35i along b and 3.4 + 42i along c.", "The remaining notes are on the crystal's structure and ground state.", "Another structure of this formula, one from Alexandria in space group P-62m, lies 7 meV per atom below the crystal."]}, "run_times": {"this_property": ["r²SCAN single point with independent-particle optics (6 atoms, 672 k-points, 336-point k-mesh for the optics, 106 bands, k·p interpolation between the k-points): 73 s on 4 vCPUs (Intel Xeon)."]}}